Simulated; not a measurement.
{"formula": "Na2Cr2SnSe6", "space_group": "C2/m", "property": "refractive index and optical absorption", "method": {"name": "r²SCAN by independent particles, moved to HSE06's gap, without excitons, local fields, phonons or spin–orbit coupling", "program": "dft", "known_error": "We have no test on magnets, and in our tests on 54 other crystals with direct gaps over 1.2 eV, it missed the refractive index measured below the gap by 3% on average."}, "notes": ["In a magnet one shift for all transitions is crude, and those within an ion's own shell, which colour many such crystals, are missing.", "Spin–orbit coupling, which is left out, narrows the band gap by an estimated 0.13 eV, and may move the onsets by as much.", "HSE06 can open a false gap in a magnetic chalcogenide, pnictide or intermetallic compound of V, Cr, Fe, Co or Ni that is really a metal, or make a real gap far too wide: in one of our tests three times the measured one.", "The onsets share the error of HSE06's gap. In our tests on 44 magnetic insulators of 3d metals, HSE06 missed the measured gap, mostly an edge of absorption, by 0.7 eV on average, and was usually too wide.", "The remaining notes are on the crystal's structure and ground state.", "With spin–orbit coupling a gap in r²SCAN is usually too narrow, so it needn't be nearer the real one than the gap without.", "r²SCAN can choose the wrong magnetic order, or give one to a crystal that really has none."], "caution": "Some of these results are doubtful; see the notes after them.", "structure": {"cell": {"a": 6.502, "b": 11.361, "c": 7.313, "beta": 106.62}, "sites": [["Na", "4g", 0, 0.1621, 0], ["Cr", "4h", 0, 0.3321, 0.5], ["Sn", "2c", 0, 0, 0.5], ["Se", "4i", 0.2802, 0, 0.2935], ["Se", "8j", 0.2403, 0.1754, 0.7047]], "relaxed_in": "r²SCAN", "starting_structure": "a calculated one from the Alexandria database"}, "values": {"refractive_index_at_long_wavelengths": 2.8, "electronic_permittivity": 7.86, "refractive_index_at_589_nm": 3.68, "refractive_index_at_589_nm_by_polarisation": {"perpendicular to the ab plane": 2.88, "along b": 4.02, "along a": 4.02}, "birefringence_at_long_wavelengths": 0.409, "birefringence_at_589_nm": 1.136, "abbe_number": null, "onset_of_direct_absorption_at_1_per_μm_eV": 2.04, "onset_above_band_gap_eV": 0.35, "onset_of_direct_absorption_at_10_per_μm_eV": 2.18, "direct_absorption_at_589_nm_per_μm": 2.1, "efficiency_of_an_ideal_solar_cell_0.5_μm_thick_by_direct_absorption_percent": 18.3}, "ground_state": {"method": "r²SCAN", "program": "dft", "energy_above_hull_meV_per_atom": 0, "magnetic_order": "antiferromagnetic"}, "notes_on_the_results": {"notes": ["Every transition is moved up by 0.40 eV, which makes the least direct gap 1.88 eV, as in HSE06. The band gap in HSE06 is 1.68 eV, and without phonons nothing is absorbed between the two.", "The transition across r²SCAN's least direct gap is forbidden or nearly so: its Kane energy 2|p|²/m is under 0.01 eV. The first transition at that point whose mean Kane energy is 1 eV or more lies 0.26 eV higher.", "Some polarisation reaches 1 per μm at 1.95 eV, and at 2.21 eV all of them do, a spread of 0.25 eV. The first polarisation lies at 8° from a and the last perpendicular to the ab plane, 82° apart.", "Up to 9 eV, the mean ε₂, smoothed by 0.1 eV, has peaks of 9.1 at 2.9 eV, 7.9 at 4.2 eV and 9.5 at 6.0 eV.", "Light of 589 nm lies above the direct gap, so the index there is the real part of a complex one, which we haven't tested and which can change fast with the wavelength. The mean index rises by 0.2835 from 656 to 486 nm, for an Abbe number of 9.5, which doesn't count, since the crystal absorbs at or near those wavelengths.", "Sunlight (AM1.5G) offers 23.0 mA/cm² above the band gap of 1.68 eV, of which a film 500 nm thick on a mirror, with no reflection at its front, absorbs 14.5 by direct transitions. With only the radiative loss of a perfect absorber with that gap, a film's efficiency would be 18.3%.", "The remaining notes are on the crystal's structure and ground state.", "The ground state's band edges weren't searched for again with spin–orbit coupling, so its gap with that may be too wide.", "Without a U, the gap in r²SCAN of a compound with moments on an open d shell can be several times too narrow."]}, "run_times": {"this_property": ["HSE06 single point with band energies (22 atoms, 12 k-points, bands at 7 k-points, spin-polarised): 78 s on 16 vCPUs (AMD EPYC).", "PBEsol+U single point (22 atoms, 6 k-points, spin-polarised): 10 s on 4 vCPUs (AMD EPYC).", "HSE06 single point (22 atoms, 12 k-points, spin-polarised): 37 s on 16 vCPUs (AMD EPYC).", "r²SCAN single point with independent-particle optics (22 atoms, 80 k-points, 40-point k-mesh for the optics, 272 bands, k·p interpolation between the k-points, spin-polarised): 2.1 min on 16 vCPUs (AMD EPYC).", "r²SCAN single point with independent-particle optics (22 atoms, 80 k-points, 1 k-point for the optics, 53 empty bands, spin-polarised): 49 s on 16 vCPUs (AMD EPYC).", "Together these used 78 vCPU-minutes."]}}